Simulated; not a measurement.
{"formula": "La2CoTiO6", "space_group": "P2_1/c", "property": "effective masses", "method": {"name": "r²SCAN+U without spin–orbit coupling or phonons, as the bare bands' conductivity masses, averaged over each edge's carriers at 300 K", "program": "The DFT code and BoltzTraP2 26.3.1"}, "notes": ["A carrier's mass is the harmonic mean over directions.", "The distance to the next band is the least at one k-point, among the states within 0.1 eV of the edge.", "The moments are held in their order, which a real crystal may have lost at 300 K. Another order, even of nearly the same energy, can halve or double a heavy mass.", "These masses can depend strongly on the U, and with the same U two codes differed by a quarter in one of our tests. Real carriers in such a crystal may hop as small polarons, which are left out.", "The remaining notes are on the crystal's structure and ground state.", "In our tests on oxides, the gap in r²SCAN with a U missed measured ones by 0.5 eV on average, and was about as often too wide as too narrow.", "r²SCAN+U can choose the wrong magnetic order, or give one to a crystal that really has none."], "caution": "Some of these results are doubtful; see the notes after them.", "structure": {"cell": {"a": 5.561, "b": 5.64, "c": 9.644, "beta": 125.1}, "sites": [["La", "4e", 0.2578, 0.0412, 0.7494], ["Co", "2a", 0, 0, 0], ["Ti", "2d", 0.5, 0, 0.5], ["O", "4e", 0.1771, 0.0213, 0.2587], ["O", "4e", 0.2614, 0.7025, 0.0418], ["O", "4e", 0.3445, 0.2192, 0.0452]], "relaxed_in": "r²SCAN+U (U = 2.3 eV on Co and 1.4 eV on Ti)", "starting_structure": "a calculated one from the Open Quantum Materials Database"}, "values": {"electron_mass_mₑ": 11, "electron_masses_by_direction_mₑ": {"along b": 5.6, "at 5° from the normal to the ab plane": 19, "at 5° from a": 34}, "electron_density_of_states_mass_mₑ": 12, "effective_density_of_conduction_states_at_300_K_per_cm3": 1e+21, "distance_to_the_next_conduction_band_of_its_spin_eV": 0.0, "hole_mass_mₑ": 7.6, "hole_masses_by_direction_mₑ": {"at 15° from the normal to the ab plane": 4.8, "along b": 8.1, "at 15° from a": 16}, "hole_density_of_states_mass_mₑ": 11, "effective_density_of_valence_states_at_300_K_per_cm3": 9.5e+20, "distance_to_the_next_valence_band_of_its_spin_eV": 0.0}, "ground_state": {"method": "r²SCAN+U", "program": "dft", "energy_above_hull_meV_per_atom": 0, "magnetic_order": "antiferromagnetic"}, "notes_on_the_results": {"notes": ["Two bands of one spin meet at the valence top.", "The magnetic cell is twice as large as the crystal's primitive cell. That folds the bands, so the next band can be the same one, brought from another wavevector.", "The remaining notes are on the crystal's structure and ground state.", "Learned potentials relaxed some other structures of this formula and put them higher, and DFT didn't calculate them, so one may still be lower."], "on_the_method": {"known_error": "We have no test on magnets or on bands as narrow as its electrons' and holes', whose masses depend strongly on the functional and the U, and whose real carriers often hop as small polarons."}}, "run_times": {"this_property": ["r²SCAN+U single point with band energies, 9 runs (40 atoms, 80 k-points, spin-polarised): from 42 s (bands at 1 k-point) to 2.6 min (bands at 160 k-points) on 16 vCPUs (AMD EPYC), summing to 17 min.", "BoltzTraP2, band interpolation and Boltzmann transport (40 atoms, 40 bands, 347 irreducible k-points): 12 s on 4 vCPUs (AMD EPYC).", "Together these used 4.5 vCPU-hours."]}}